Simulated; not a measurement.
{"formula": "BaRhGe", "space_group": "P4/nmm", "property": "electric field gradients and quadrupole couplings", "method": {"name": "r²SCAN+rVV10", "program": "dft", "known_error": "In our tests on 74 crystals, none a known magnet or with a U, 83 quadrupole couplings lay typically 10% from the measured ones, but small ones can be far off, and in four salts with nearly degenerate d orbitals Fe's Mössbauer splittings were mostly 1.6 to 3 times too large."}, "notes": ["The gradients are for atoms at rest. Vzz is the tensor's principal value of largest size. A coupling is the size of eQVzz/h, for the isotope's tabulated quadrupole moment Q (Stone, IAEA, INDC(NDS)-0833, 2021).", "The gradients are those of the magnetic state, whose order, uneven filling of the orbitals or slight distortion can give a site a gradient or an asymmetry that the structure's symmetry forbids. Where it makes a site's atoms differ, the largest is given. An NQR line leaves out the hyperfine field of that order, which would split it.", "The remaining notes are on the crystal's structure and ground state.", "r²SCAN+rVV10 can give a metal moments that are too large, or that the real one lacks, and can choose the wrong order."], "caution": "Some of these results are doubtful; see the notes after them.", "values": {"sites": {"Ba": {"Vzz_1e21_V_per_m2": -7.64, "asymmetry": 0.0, "Vzz_axis": "along c", "isotope": "137Ba", "quadrupole_coupling_size_MHz": 43.6, "highest_NQR_line_MHz": 21.8}, "Rh": {"Vzz_1e21_V_per_m2": 0.9, "asymmetry": 0.0}, "Ge": {"Vzz_1e21_V_per_m2": -0.63, "asymmetry": 0.0, "isotope": "73Ge", "quadrupole_coupling_size_MHz": 3.0, "highest_NQR_line_MHz": 0.501}}}, "structure": {"origin_choice": 2, "cell": {"a": 4.183, "c": 9.678}, "sites": [["Ba", "2c", 0.25, 0.25, 0.2942], ["Rh", "2a", 0.75, 0.25, 0], ["Ge", "2c", 0.25, 0.25, 0.8684]], "relaxed_in": "r²SCAN+rVV10", "starting_structure": "a calculated one from the Open Quantum Materials Database"}, "ground_state": {"method": "r²SCAN+rVV10", "program": "dft", "energy_above_hull_meV_per_atom": 0, "magnetic_order": "ferromagnetic", "kind_of_order_is_decided_in_this_method": false}, "notes_on_the_results": {"notes": ["At Rh and Ge, a coarser mesh of k-points may change the gradient by up to a quarter, or by 0.04 × 10²¹ V/m² where it is small.", "The remaining notes are on the crystal's structure and ground state.", "The magnetic order is undecided, since a rougher run with opposed spins, which are slight within the atomic spheres, ended near or below parallel spins and wasn't followed up."]}, "run_times": {"this_property": ["r²SCAN+rVV10 single point with electric field gradients, 2 runs (6 atoms, spin-polarised): 36 s (1,152 k-points) and 74 s (2,352 k-points) on 16 vCPUs (AMD EPYC)."]}}